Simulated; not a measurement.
{"formula": "ZnO", "space_group": "P6_3mc", "property": "the gap, split-off energies, and Rashba and valley splittings of an insulator", "method": {"name": "a study of the band edges with spin–orbit coupling, starting from the crystal as relaxed in r²SCAN", "program": "dft", "settings": {"functional": "r2SCAN"}, "run_in": "r²SCAN with spin–orbit coupling", "as_run": ["The DFT code calculated the crystal again in r²SCAN with spin–orbit coupling, self-consistently and with no atom moved."], "in_general": "The DFT code finds the band edges self-consistently with spin–orbit coupling, on the ground state's structure. A Rashba or other linear coefficient is half the slope at which the spins' branches part, from where time reversal joins them. In r²SCAN, split-off energies lie typically 5% under the measurements in Carrier and Wei (arXiv:cond-mat/0403409). One giant Rashba splitting matches Sakano's photoemission (arXiv:1205.3005). The gaps are too narrow. The DFT code gives the levels and spins. Our own scripts take their differences and slopes, and take the crystal field out of a split-off energy by Hopfield's model."}, "notes": ["The DFT code calculated the crystal again in r²SCAN with spin–orbit coupling, self-consistently and with no atom moved."], "values": {"band_gap_with_spin–orbit_coupling_in_r²SCAN_in_eV": 1.22, "split-off_energy_of_the_valence_edge_in_r²SCAN_in_eV": null, "spin_splitting_at_the_valence_edge_in_r²SCAN_in_meV": 0, "linear_coefficient_of_the_valence_edge's_spin_splitting_in_r²SCAN_in_eV_Å": 0.01, "share_of_Rashba's_pattern_in_the_valence_edge's_spins_in_r²SCAN_in_%": 0, "share_of_the_valence_edge's_spins_on_one_axis_in_r²SCAN_in_%": null, "overall_share_of_the_valence_edge's_spins_on_one_axis_in_r²SCAN_in_%": null, "split-off_energy_of_the_conduction_edge_in_r²SCAN_in_eV": null, "spin_splitting_at_the_conduction_edge_in_r²SCAN_in_meV": 0, "linear_coefficient_of_the_conduction_edge's_spin_splitting_in_r²SCAN_in_eV_Å": 0.0, "share_of_Rashba's_pattern_in_the_conduction_edge's_spins_in_r²SCAN_in_%": 0, "share_of_the_conduction_edge's_spins_on_one_axis_in_r²SCAN_in_%": null, "overall_share_of_the_conduction_edge's_spins_on_one_axis_in_r²SCAN_in_%": null, "valley_splitting_of_the_valence_edge_in_r²SCAN_in_meV": 0}, "structure": {"cell": {"a": 3.236, "c": 5.21}, "sites": [["Zn", "2b", "1/3", "2/3", 0], ["O", "2b", "1/3", "2/3", 0.3798]], "relaxed_in": "r²SCAN", "starting_structure": "a measured one from the Crystallography Open Database"}, "notes_on_the_results": {"notes": ["Band gap with the coupling: 1.22 eV, direct, at Γ, against 1.24 eV without it.", "Without the coupling, the valence edge at Γ has three levels within 97 meV. With it, the second pair of levels there lies 35 meV lower than the first, and the third 118 meV lower. The closest fit to one threefold level has a split-off energy of 45 meV, with the reverse of the coupling's sign in p orbitals. That doesn't count as a value, since unrelated levels can fit so small an energy by chance.", "Without the coupling, the conduction edge isn't a threefold level that lies clear of the other bands, so it gets no split-off energy.", "Spins at the valence edge: the band's two branches lie within 1 meV of each other. Near Γ they have no splitting that is linear in k, or one with a coefficient under 0.05 eV Å.", "Spins at the conduction edge: the band's two branches lie within 1 meV of each other. Near Γ they have no splitting that is linear in k, or one with a coefficient under 0.05 eV Å."]}, "run_times": {"this_calculation": ["r²SCAN+SOC single point with band energies (4 atoms, 245 k-points, with a search for the band edges over many further k-points): 21 s on 4 vCPUs (Intel Xeon)."]}}